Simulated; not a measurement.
{"compound": "Al2(C6H12NO)2(Me)4", "formula": "C16H36Al2N2O2", "g_per_mol": 342.4, "ligands_with_charges_guessed_from_their_bond_lengths": {"C6H12NO": "CC([O-])=NC(C)(C)C, bound by 1 N and 1 O to 2 metal atoms", "Me": "[CH3-], bound by 1 C"}, "crystal": "The start is a measured structure (at 293 K, Bor-Hunn Huang et al., 2002, doi:10.1021/ic011072+; COD 4327514). As it's used here, it's in C2/m and is made of molecules, with 1 C16H36Al2N2O2 in a primitive cell.", "method": "Plane-wave PAW DFT in VASP 6.6.1, at 520 eV, without spin–orbit coupling. rev-vdW-DF2 relaxed the crystal, with its cell and in its starting symmetry unless a mode at Γ proved clearly unstable, and the free molecule. r²SCAN-D4, r²SCAN+rVV10 and, in all but the dearest crystals, PBE0-D4 are single points on those structures. The compound is taken to stay this crystal and to evaporate whole: melting, other crystal forms, the loss of a ligand and decomposition weren't calculated, so a value doesn't show that it can be sublimed. Each molecule is in a cube that keeps it over 9 Å from its images, with a dipole correction. The crystal's k-mesh is 2×2×2 for its energies, in a primitive cell of 7.6×8.7×8.7 Å. PBE0's exact exchange is cut off at 7 Å in both phases. No other size of molecule was tried in the vapour. Every method shares rev-vdW-DF2's harmonic vibrations. The crystal has no thermal expansion or disorder, which overstates the entropy of sublimation and the pressure. The gas is ideal, with one conformer and any mirror image. Above its melting point the real pressure is the liquid's, which is lower. The vibrations come from finite differences, of 0.015 Å in the gas and 0.015 Å in the crystal, in a cell of 174 atoms at one k-point, with Phonopy and no dipole–dipole correction. Imaginary modes count as real, and none as under 8 cm⁻¹. By our own approximation, each group that can turn has a weak further spring, so that its entropy tends to a free rotor's and doesn't grow without limit.", "known_errors": ["In a check against measurements, rev-vdW-DF2 met our marks for enthalpies and temperatures, but missed our mark for changes between like compounds. They're mostly halides, carbonyls, cyclopentadienyls and β-diketonates, with no amide or alkoxide. Some vibrations, single points and gases' shapes were redone after its first scores.", "On 69 measured crystals the enthalpy's mean error was 13% in rev-vdW-DF2, 13% in r²SCAN-D4, 19% in r²SCAN+rVV10 and 11% in PBE0-D4, with biases of +8%, +3%, +17% and +3%. Part of that is the measurements', as two of one compound differ by 13% on average, in the 39 that have several. In rev-vdW-DF2 the change between 92 like pairs was off by 14 kJ/mol (81% of its mean size), with the right sign in 40 of the 53 changes of 10 kJ/mol or more.", "On 29, the kelvins at which a measured pressure is reached were off by 8%, 12%, 8% and 12%, in that order of methods, and the pressures by a mean 1.0, 1.6, 1.0 and 1.7 powers of ten. For the 16 metal-organics, hypothetical packings included, log10 of the calculated pressure over the measured one averaged +1.2, +1.9, +0.1 and +2.4, and 9 M(acac)3's entropies of sublimation were 12 to 20% too high, which r²SCAN+rVV10's high enthalpies offset.", "Hypothetical packings were off by 24% in 25 enthalpies and 15% in 6 temperatures, in rev-vdW-DF2. The worst temperature, ZrBr4's, was off by -44%.", "A second DFT program, our DFT code, repeated 44 early crystals' static energies on the same structures. It differed by a mean 1.5% in r²SCAN+rVV10, but was always lower in rev-vdW-DF2: by 4 to 7% for compounds with carbon, and by up to 18% for halides.", "In small crystals, 680 eV (six tested) or finer grids (five) moved the static energies by 0.6% at most. Another 3 Å on the least vacuum and the mesh's least repeat (eleven) moved them by up to 0.3%, or 2% in SbI3. A larger cell for the vibrations moved six crystals' entropies by up to 1.6%, and their lowest optical modes by up to 7%, but in 39 whose first cell had forces of over 0.04 eV/Å it moved the entropy by up to 6%, and in 17 of those a low mode by 10 to 58%. ", "For a random 30 early molecules of over 35 atoms, a longer search of the gas's shapes, from another seed, gained at most 0.6 kJ/mol (0.3% of the static energy). "], "spin": {"net_unpaired_electrons": "0", "about": "No other spin of the crystal's own molecule was calculated. The monomer's spin was chosen separately."}, "sublimation": [{"change": "Al2(C6H12NO)2(Me)4, crystal → Al2(C6H12NO)2(Me)4, gas", "static_energy_kJ_per_mol": {"rev-vdW-DF2": 135.3, "r²SCAN-D4": 122.4, "r²SCAN+rVV10": 140.0, "PBE0-D4": 113.7, "range": "26.3 kJ/mol, 21% of their mean size"}, "enthalpy_at_298_K_kJ_per_mol": {"rev-vdW-DF2": 129.6, "r²SCAN-D4": 116.7, "r²SCAN+rVV10": 134.4, "PBE0-D4": 108.1, "range": "26.3 kJ/mol, 22% of their mean size"}, "entropy_at_298_K_and_1_bar_J_per_mol_K": 270, "zero_point_change_kJ_per_mol": -5.2}, {"change": "1/2 Al2(C6H12NO)2(Me)4, crystal → AlC8H18NO (the monomer), gas", "static_energy_kJ_per_mol": {"rev-vdW-DF2": 101.4, "r²SCAN-D4": 97.0, "r²SCAN+rVV10": 107.0, "PBE0-D4": 92.7, "range": "14.3 kJ/mol, 14% of their mean size"}, "enthalpy_at_298_K_kJ_per_mol": {"rev-vdW-DF2": 96.4, "r²SCAN-D4": 92.0, "r²SCAN+rVV10": 102.0, "PBE0-D4": 87.7, "range": "14.3 kJ/mol, 15% of their mean size"}, "entropy_at_298_K_and_1_bar_J_per_mol_K": 221, "zero_point_change_kJ_per_mol": -3.9}], "vapour_pressure_over_the_crystal": {"°C": [25, 75, 125], "log10_Pa": {"r²SCAN-D4": [0.4, 2.8, 4.5], "r²SCAN+rVV10": [-1.3, 1.2, 3.1], "PBE0-D4": [1.2, 3.5, 5.2]}, "K_at_which_it_is_133_Pa_(1_Torr)": {"rev-vdW-DF2": 349, "r²SCAN-D4": 333, "r²SCAN+rVV10": 370, "PBE0-D4": 316, "range": "54 K, 16% of their mean size"}, "share_of_the_molecules_there": {"Al2(C6H12NO)2(Me)4": {"rev-vdW-DF2": 0.0037, "r²SCAN-D4": 0.044, "r²SCAN+rVV10": 0.0091, "PBE0-D4": 0.13}, "AlC8H18NO (the monomer)": {"rev-vdW-DF2": 1.0, "r²SCAN-D4": 0.96, "r²SCAN+rVV10": 0.99, "PBE0-D4": 0.87}}}, "parts_of_the_first_static_energy_kJ_per_mol": {"parting_the_rigid_molecules_in_rev-vdW-DF2": 142.1, "their_relaxing_in_the_gas_in_rev-vdW-DF2": -6.8, "the_D4_term_of_r²SCAN-D4": 78.1, "the_D4_term_of_PBE0-D4": 125.4}, "in_rev-vdW-DF2": {"mean_bonds_Å": {"measured": {"Al–N": 2.137, "Al–O": 1.966, "Al–C": 1.953}, "relaxed_crystal": {"Al–N": 2.119, "Al–O": 1.986, "Al–C": 1.982}, "gas": {"Al–N": 2.147, "Al–O": 1.994, "Al–C": 1.975}}, "crystal": {"stability": "In its first symmetry it had an imaginary mode at Γ, so it was pushed along that and relaxed again. That lowered it by 6.2 kJ/mol, and every value is of this lower form, of which the measured one may be an average.", "density_g_per_cm3": 1.101, "short_contacts_between_molecules_Å": {"C···C": 3.32, "H···H": 2.19, "C···H": 2.78, "Al···C": 4.12}, "lowest_optical_modes_at_Γ_cm-1": "47 51 58 59 64 68 83 88 103 107 110 119", "space_group": "C2", "hall_symbol": "C 2y", "cell_Å_and_degrees": [14.267, 9.934, 7.578, 90.0, 105.907, 90.0], "fractional_sites": "Al 0.5835 0.5290 0.1892; O 0.5624 0.5358 0.9242; N 0.7103 0.5156 0.0960; C 0.6555 0.5107 0.9288; C 0.6756 0.4781 0.7505; C 0.8757 0.5815 0.0733; C 0.8363 0.3406 0.1366; C 0.8439 0.5214 0.3706; C 0.8159 0.4896 0.1644; C 0.1012 0.2022 0.3238; C 0.0888 0.8458 0.2957; H 0.7525 0.4577 0.7630; H 0.6501 0.5612 0.6528; H 0.6322 0.3890 0.6916; H 0.9539 0.5692 0.1430; H 0.8566 0.6879 0.0855; H 0.8650 0.5591 0.9269; H 0.9139 0.3175 0.1975; H 0.7927 0.2772 0.2037; H 0.8176 0.3132 0.9903; H 0.8007 0.4604 0.4410; H 0.8318 0.6286 0.3944; H 0.9214 0.4986 0.4328; H 0.0525 0.2137 0.4137; H 0.0853 0.2880 0.2268; H 0.1766 0.2162 0.4103; H 0.0366 0.8305 0.3780; H 0.0699 0.7710 0.1834; H 0.1617 0.8181 0.3831"}, "gas": {"Al2(C6H12NO)2(Me)4": {"search": "The learned potential OrbMol-v2 relaxed 24 shaken starts, with any groups turned, and no other isomer tried. DFT relaxed the shape that it has in the crystal's start, and the potential's lowest. The second ended lower, by 0.3 kJ/mol.", "ligand_atoms_at_bonding_distance": "Al has 2 C and 1 N and 2 O (×2)", "dipole_D": 0.38, "symmetry_within_0.3_Å": {"symmetry_number": 2, "is_chiral": true}, "lowest_modes_cm-1": "13 22 26 44 45 57 60 61 71 74 83 92", "structure_Å": "Al -0.274 -1.578 -0.021; Al 0.567 1.492 -0.135; O -0.195 -0.055 -1.229; O 0.887 -0.148 0.862; N -1.452 -1.721 -1.810; N 1.472 1.715 1.800; C -1.067 -0.527 -2.126; C 1.382 0.434 1.958; C -1.398 0.383 -3.265; C 1.723 -0.478 3.093; C -1.869 -2.905 -3.952; C -3.794 -1.967 -2.580; C -2.459 -3.906 -1.744; C 1.092 2.760 4.014; C 1.894 4.072 2.044; C 3.450 2.441 3.113; C -2.391 -2.594 -2.540; C 1.979 2.715 2.758; C 1.084 -2.985 -0.267; C -1.732 -1.571 1.317; C 1.990 2.082 -1.364; C -1.148 2.416 0.211; H -2.128 -0.040 -3.960; H -0.470 0.621 -3.809; H -1.784 1.330 -2.859; H 2.106 0.046 3.972; H 2.471 -1.209 2.747; H 0.822 -1.048 3.370; H -0.853 -3.325 -3.895; H -1.837 -2.015 -4.596; H -2.521 -3.647 -4.438; H -4.133 -1.736 -1.559; H -3.821 -1.038 -3.168; H -4.510 -2.672 -3.031; H -2.817 -3.719 -0.721; H -1.464 -4.371 -1.682; H -3.147 -4.613 -2.232; H 1.414 3.581 4.674; H 1.138 1.826 4.592; H 0.044 2.936 3.728; H 2.258 4.874 2.704; H 2.505 4.066 1.130; H 0.854 4.296 1.762; H 4.055 2.384 2.195; H 3.582 1.503 3.670; H 3.844 3.259 3.736; H 0.644 -3.976 -0.470; H 1.730 -3.096 0.621; H 1.752 -2.751 -1.116; H -1.368 -1.500 2.357; H -2.402 -0.706 1.160; H -2.363 -2.474 1.264; H 2.370 3.091 -1.129; H 1.647 2.104 -2.413; H 2.856 1.398 -1.330; H -1.817 2.435 -0.667; H -1.707 1.912 1.021; H -1.010 3.464 0.526"}, "AlC8H18NO (the monomer)": {"search": "The learned potential OrbMol-v2 relaxed 32 shaken starts, with its groups turned and its ligands swung about the metal. DFT relaxed the shape that it has in the crystal's start, and the potential's lowest. They ended within 0.3 kJ/mol.", "net_unpaired_electrons": 0, "ligand_atoms_at_bonding_distance": "Al has 2 C and 1 N and 1 O", "dipole_D": 4.04, "symmetry_within_0.3_Å": {"symmetry_number": 1}, "lowest_modes_cm-1": "24i 46 67 85 91 114 126 141 176 191 210 239", "structure_Å": "Al 0.340 -0.765 1.401; O 0.144 1.102 1.706; N -0.071 0.182 -0.273; C -0.099 1.299 0.429; C -0.360 2.707 -0.008; C 0.772 0.703 -2.548; C -1.710 0.374 -2.126; C -0.124 -1.547 -1.931; C -0.287 -0.035 -1.713; C 2.203 -1.377 1.524; C -1.163 -1.822 2.096; H -0.555 2.807 -1.079; H 0.510 3.324 0.266; H -1.219 3.095 0.560; H 0.660 0.447 -3.613; H 1.782 0.406 -2.226; H 0.690 1.795 -2.456; H -1.890 0.110 -3.179; H -2.451 -0.155 -1.506; H -1.882 1.454 -2.018; H -0.862 -2.104 -1.334; H 0.885 -1.872 -1.631; H -0.270 -1.804 -2.990; H 2.516 -1.529 2.571; H 2.908 -0.656 1.076; H 2.351 -2.342 1.010; H -1.070 -2.004 3.181; H -2.133 -1.324 1.934; H -1.220 -2.815 1.618"}}}, "run_times": ["r²SCAN single point on a molecule, to choose its spin, in VASP, 2 runs (29 to 58 atoms): 58 to 68 s each on 16 vCPUs (AMD EPYC).", "rev-vdW-DF2 relaxation of a crystal and its cell in VASP, 2 runs (58 atoms): 201 to 308 s each on 16 vCPUs (AMD EPYC).", "rev-vdW-DF2 force constants of a crystal by finite differences in VASP, 3 runs (174 atoms): 3,571 to 5,968 s each on 16 vCPUs (AMD EPYC, Intel Xeon).", "phonons and free energies from the force constants, in Phonopy, 2 runs (58 atoms): 3 s each on 4 vCPUs (AMD EPYC, Intel Xeon).", "single points on a crystal, up to r²SCAN+rVV10, in VASP (58 atoms): 172 s on 16 vCPUs (AMD EPYC).", "single points on a crystal, up to PBE0, in VASP (58 atoms): 448 s on 16 vCPUs (AMD EPYC).", "rev-vdW-DF2 single point on a molecule in its crystal's shape, in VASP (58 atoms): 174 s on 16 vCPUs (AMD EPYC).", "a search of a molecule's shapes, with the learned potential OrbMol-v2, 3 runs (29 to 58 atoms): 91 to 120 s each on 8 vCPUs (AMD EPYC, Intel Xeon).", "rev-vdW-DF2 relaxation of a molecule in VASP, 4 runs (29 to 58 atoms): 440 to 1,896 s each on 16 vCPUs (AMD EPYC).", "rev-vdW-DF2 force constants of a molecule by finite differences in VASP, 8 runs (29 to 58 atoms): 1,737 to 2,899 s each on 16 vCPUs (AMD EPYC).", "single points on a molecule, up to r²SCAN+rVV10, in VASP, 2 runs (29 to 58 atoms): 165 to 481 s each on 16 vCPUs (AMD EPYC).", "single points on a molecule, up to PBE0, in VASP, 2 runs (29 to 58 atoms): 116 to 1,320 s each on 16 vCPUs (AMD EPYC)."]}